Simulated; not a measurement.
{"formula": "Pt2Al3", "space_group": "P-3m1", "property": "Bader charges", "method": {"name": "r²SCAN, with Bader's analysis of the density", "program": "our DFT code", "known_error": "In our tests on over 100 crystals, our DFT code's and VASP's mean charges of an element differed by 0.01 e in the median, and by about 0.3 e at most, in perchlorates, where our DFT code's match a calculation with all the electrons."}, "notes": ["A Bader charge is not an oxidation state: in a salt it's usually smaller, and in an alloy it also counts how the atoms share the space.", "Our own script averages the atoms' charges, and gives any maximum of the density on a bond between two like atoms of a non-metal or metalloid to those atoms.", "Electrons between the atoms, as in an electride, count as an atom's unless the density has a maximum there.", "The values leave out spin–orbit coupling."], "caution": "The crystal's structure or ground state is in some doubt; see the notes after the results.", "values": {"mean_charges_e": {"Pt": -3.13, "Al": 2.09}, "mean_basin_volumes_Å3": {"Pt": 30.9, "Al": 6.0}}, "structure": {"cell": {"a": 4.208, "c": 5.196}, "sites": [["Pt", "2d", "1/3", "2/3", 0.1661], ["Al", "1a", 0, 0, 0], ["Al", "2d", "1/3", "2/3", 0.647]], "relaxed_in": "r²SCAN", "starting_structure": "a calculated one from the Materials Project"}, "ground_state": {"method": "r²SCAN", "program": "our DFT code", "energy_above_hull_meV_per_atom": 0, "magnetic_order": "none"}, "notes_on_the_results": {"notes": ["The remaining notes are on the crystal's structure and ground state.", "Learned potentials relaxed some other structures of this formula and put them higher, and DFT didn't calculate them, so one may still be lower."]}, "run_times": {"this_property": ["Our DFT code, r²SCAN single point with Bader charges (5 atoms, 1,152 k-points): 7 s on 4 vCPUs (AMD EPYC)."]}}